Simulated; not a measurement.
{"formula": "NaVSi2O6", "space_group": "C2/c", "property": "the elastic constants, and the bulk, shear and Young's moduli, in HSE06", "method": {"name": "small strains in HSE06, starting from the crystal as relaxed in HSE06", "program": "dft", "run_in": "HSE06", "as_run": ["The DFT code strained the relaxed crystal in HSE06. Its stresses aren't corrected for its coarse k-mesh, since we make no such correction for a magnetic insulator."], "in_general": "The crystal is relaxed in HSE06, with D3 dispersion if its ground state is in HSE06+D3 or has layers, chains or molecules, and strained slightly along each independent direction, in its magnetic order. Each cell's atoms are relaxed on a coarse k-mesh, and r²SCAN's change of stress on a fine one corrects for that, except in magnetic, correlated or nearly gapless insulators. The moduli are Hill's means at 0 K. The DFT code relaxes the crystal and each strained cell's atoms, and gives the stresses. Our own scripts combine them and fit the constants."}, "notes": ["The DFT code strained the relaxed crystal in HSE06. Its stresses aren't corrected for its coarse k-mesh, since we make no such correction for a magnetic insulator."], "structure": {"cell": {"a": 9.669, "b": 8.724, "c": 5.313, "beta": 106.95}, "sites": [["Na", "4e", 0, 0.2004, 0.25], ["V", "4e", 0, 0.5945, 0.25], ["Si", "8f", 0.2086, 0.0907, 0.7591], ["O", "8f", 0.1158, 0.4198, 0.1463], ["O", "8f", 0.1372, 0.2567, 0.6947], ["O", "8f", 0.1487, 0.0075, 0.9836]], "relaxed_in": "HSE06", "starting_structure": "a measured one from the Crystallography Open Database"}, "values": {"bulk_modulus_in_HSE06_in_GPa": 121, "shear_modulus_in_HSE06_in_GPa": 70, "Young's_modulus_in_HSE06_in_GPa": 176}, "notes_on_the_results": {"notes": ["Elastic constants in GPa (atoms relaxed under strains of about 1%, x along a and y in the plane of a and b): C₁₁ = 222, C₁₂ = 88.4, C₁₃ = 54.9, C₂₂ = 181, C₂₃ = 70.8, C₃₃ = 287, C₄₄ = 63.9, C₅₅ = 51.7, C₆₆ = 94.3, C₁₅ = 15.5, C₂₅ = 19.6, C₃₅ = 10.2, C₄₆ = −5.2.", "A polycrystal, by Hill's mean: bulk modulus 121 GPa, shear modulus 70.2 GPa, Young's modulus 176 GPa, Poisson's ratio 0.26."]}, "run_times": {"this_calculation": ["HSE06 relaxation in a fixed cell for the elastic constants, 9 runs (20 atoms, 30 k-points, spin-polarised): from 92 s (6 steps) to 4.6 min (9 steps) on 16 vCPUs, summing to 21 min."]}}